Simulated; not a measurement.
{"formula": "Zr4C2ON", "space_group": "P2/m", "property": "relaxed structure and formation energy", "method": {"name": "r²SCAN", "program": "dft", "known_error": "On compounds other than oxides and halides in our tests, it missed measured formation enthalpies by 0.06 eV per atom and volumes by 1.6% on average. Its competing phases and elements may have used any of our builds. Put on one zero, their energies agreed within 0.13 meV per atom in nine of ten, but about one magnetic run in fifty ended in another state."}, "notes": ["A learned potential took the relaxation's first steps, and DFT finished it. No distortion of lower symmetry was looked for, except any that an order of spins or orbitals brings, so the crystal may be unstable against one.", "The hull is built from a list of measured and predicted phases of these elements, in the same method. Most of those were relaxed by a learned potential and then loosely by DFT, which in a few left the potential's cell as it was.", "In our tests the cohesive energies of 22 transition metals missed by 0.4 eV per atom on average, and a compound carries its elements' errors in proportion.", "The states at the Fermi level are averaged over about 0.1 eV.", "A label such as Zr1 counts that element's sites, in the structure's order.", "The formation energy is relative to ω-Zr (lower in r²SCAN than its usual form), graphite, O₂ molecules and N₂ molecules.", "Our list of phases has no other structure of this formula, so none was compared."], "structure": {"cell": {"a": 5.696, "b": 3.28, "c": 5.72, "beta": 109.35}, "sites": [["Zr", "2m", 0.261, 0, 0.7639], ["Zr", "2n", 0.254, 0.5, 0.2416], ["C", "1a", 0, 0, 0], ["C", "1e", 0.5, 0.5, 0], ["O", "1f", 0, 0.5, 0.5], ["N", "1g", 0.5, 0, 0.5]], "relaxed_in": "r²SCAN", "before_relaxation": {"source": "a calculated one from the Alexandria database", "space_group": "P2/m", "cell": {"a": 5.727, "b": 3.297, "c": 5.755, "beta": 109.33}, "sites": [["Zr", "2m", 0.2606, 0, 0.7637], ["Zr", "2n", 0.2543, 0.5, 0.2413], ["C", "1a", 0, 0, 0], ["C", "1e", 0.5, 0.5, 0], ["O", "1f", 0, 0.5, 0.5], ["N", "1g", 0.5, 0, 0.5]]}}, "values": {"formation_energy_eV_per_atom": -1.753, "energy_above_hull_meV_per_atom": 15, "cohesive_energy_eV_per_atom": 7.46, "band_gap_eV": 0.0, "states_at_fermi_level_per_eV_per_atom": 0.27, "unenhanced_sommerfeld_coefficient_mJ_per_K2_per_mol_of_atoms": 0.64, "density_g_per_cm3": 6.9, "volume_Å3_per_atom": 12.6, "magnetic_order": "none", "dimensions_of_bonding": 3, "is_polar": false, "nearest_neighbours_Å": {"Zr–C": 2.27, "Zr–N": 2.34, "Zr–O": 2.39}, "neighbours": {"Zr1": "3 C (2 at 2.27 and 1 at 2.32 Å), 1 N at 2.34 Å and 2 O at 2.39 Å [ZrC₃NO₂ octahedron]", "Zr2": "3 C (1 at 2.27 and 2 at 2.32 Å), 2 N at 2.34 Å and 1 O at 2.39 Å [ZrC₃N₂O octahedron]", "C1": "6 Zr at 2.32 Å", "C2": "6 Zr at 2.27 Å", "O": "6 Zr at 2.39 Å", "N": "6 Zr at 2.34 Å"}, "shortest_distances_of_other_pairs_Å": {"Zr–Zr": 3.14}, "lowest_mixture_of_other_formulas": [{"formula": "Zr6C3N2", "space_group": "C2/m", "share_of_atoms": 0.458, "formation_energy_eV_per_atom": -1.358, "structure_is_by_analogy": true}, {"formula": "Zr3C2O", "space_group": "C2/m", "share_of_atoms": 0.25, "formation_energy_eV_per_atom": -1.69, "structure_is_by_analogy": true}, {"formula": "Zr2CN", "space_group": "I4_1/amd", "share_of_atoms": 0.167, "formation_energy_eV_per_atom": -1.534, "structure_is_from": "our own calculations"}, {"formula": "ZrO2", "space_group": "P2_1/c", "share_of_atoms": 0.125, "formation_energy_eV_per_atom": -3.742, "structure_is_from": "the Materials Project"}], "energy_above_that_mixture_meV_per_atom": 15}, "notes_on_the_results": {"notes": ["Through its 3 C, 2 O and 1 N, Zr1 shares edges with 12 Zr, and corners with 6 Zr (Zr–C/N/O–Zr 180°). Through its 3 C, 1 O and 2 N, Zr2 shares edges with 12 Zr, and corners with 6 Zr (Zr–C/N/O–Zr 180°).", "No lower state came from starting with parallel spins."]}, "run_times": {"relaxation_and_ground_state": ["The learned potential PET-MAD, first guess at the structure, which DFT may not use (8 atoms): 10 s on 4 vCPUs (Intel Xeon).", "r²SCAN single point, 4 runs (8 atoms): from 13 s (324 k-points, light settings) to 22 s (324 k-points, spin-polarised, light settings) on 4 vCPUs (Intel Xeon), summing to 72 s.", "r²SCAN single point (8 atoms, 864 k-points): 9 s on 16 vCPUs (Intel Xeon).", "r²SCAN relaxation, 2 runs (8 atoms, 5 steps): 14 s (864 k-points) and 24 s (384 k-points) on 16 vCPUs (Intel Xeon).", "r²SCAN single point with band energies (8 atoms, 420 k-points, bands at 540 k-points): 11 s on 16 vCPUs (Intel Xeon).", "Together these used 21 vCPU-minutes."]}}